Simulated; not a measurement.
{"formula": "CaZn10Ga2", "space_group": "Fmmm", "property": "orbital make-up of the electronic states", "method": {"name": "r²SCAN, with Löwdin's projections of the states", "program": "our DFT code", "known_error": "In our tests on 61 crystals, our DFT code and VASP agreed within 0.05 eV on a centre and 1 point on a share nine times in ten, but another choice of orbitals often changes a share by 10 to 60% of itself, and typically moves a centre by 0.1 eV, or by 0.3 for an early metal's d and 0.7 for a metal's p."}, "notes": ["Our DFT code projects the states on free atoms' orbitals, made orthogonal by Löwdin's method, and our own script averages over energy, so counts and shares are approximate.", "A shell's centre is the mean energy of the middle 80% of its filled states, over all its element's atoms, and its marks are the means around their 10% and 90% points. Its count includes its share of the bonds, so a formally empty shell has one too.", "In our tests against measurement (in arXiv:1505.05245 and arXiv:2007.11150), r²SCAN put the d states of Zn and Cd 1.6 to 3.2 eV too high.", "Energies are from the Fermi level, and states are counted down to −17 eV. A shell may have gaps between its marks, so its centre is a mean and needn't be a level. Weight in a distant band can pull a mark far out, and the centre too.", "Densities of states are of both spins, and are converged to about 5%, except beside narrow peaks and in dips. Those at the Fermi level are averaged over about 0.1 eV, so beside a steep edge they take in its tail.", "The empty d shell of Ca is projected on for the shares, and not for the counts.", "The d shell of Ca is wide enough to take in part of the neighbours' states, so its weight at the Fermi level can be too high."], "caution": "Some of these results are doubtful; see the notes after them.", "structure": {"cell": {"a": 5.299, "b": 12.448, "c": 12.454}, "sites": [["Ca", "4a", 0, 0, 0], ["Zn", "8d", 0.25, 0, 0.25], ["Zn", "16m", 0, 0.1084, 0.3886], ["Zn", "16m", 0, 0.1762, 0.1805], ["Ga", "8e", 0.25, 0.25, 0]], "relaxed_in": "r²SCAN", "starting_structure": "a calculated one from the Alexandria database"}, "values": {"filled_shells": {"Zn 3d": {"electrons_per_atom": 10.0, "centre_eV": -7.91, "lower_mark_eV": -8.5, "upper_mark_eV": -7.4}, "Ga 4s": {"electrons_per_atom": 1.4, "centre_eV": -7.02, "lower_mark_eV": -10.8, "upper_mark_eV": -1.8}, "Ga 4p": {"electrons_per_atom": 3.3, "centre_eV": -4.22, "lower_mark_eV": -8.8, "upper_mark_eV": -1.0}}, "states_at_the_fermi_level_per_eV_per_atom": 0.22, "mean_states_per_eV_per_atom_in_ranges_from_the_fermi_level": {"−1.5 to 0 eV": 0.28, "−0.3 to 0 eV": 0.21, "0 to 0.3 eV": 0.26, "0 to 1.5 eV": 0.26}, "shares_at_the_fermi_level_percent": {"Ga 4p": 17, "Ca 3d": 12, "Ga 4s": 5, "Zn 3d": 2, "the rest": 63}, "states_at_the_fermi_level_per_eV_per_atom_of_its_element": {"Ca 3d": 0.35, "Zn 3d": 0.007, "Ga 4s": 0.072, "Ga 4p": 0.25}}, "ground_state": {"method": "r²SCAN", "program": "our DFT code", "energy_above_hull_meV_per_atom": 80, "magnetic_order": "none"}, "notes_on_the_results": {"notes": ["Within 1.5 eV of the Fermi level the density of states, per eV and atom and averaged over about 0.1 eV, is highest (0.34) at −0.90 eV. Within 1.5 eV of the Fermi level it is lowest (0.21) at −0.20 eV.", "The rest of the states lies in shells that aren't named, such as most elements' outer s, or in no orbital, as between the atoms. At the Fermi level it is so large that the named shells are a poor description. Most metals' empty p shells aren't projected on, so their neighbours' counts and shares take in part of that weight.", "The remaining notes are on the crystal's structure and ground state.", "The crystal's relaxation began in space group C2/m with 13 atoms in the primitive cell, and ended within 0.03 Å of the higher symmetry of space group Fmmm."]}, "run_times": {"this_property": ["Our DFT code, r²SCAN single point with density of states, 2 runs (13 atoms, 384 k-points, 2,475-point k-mesh for the density of states): 47 s to 1.7 min each on 16 vCPUs.", "Of these, the runs added for the analysis of the shells (methods run: r²SCAN) used 27 vCPU-minutes.", "Of these, the runs added for the analysis of the Fermi level (methods run: r²SCAN) used 13 vCPU-minutes.", "A calculation may also rest on runs that weren't added for it."]}}